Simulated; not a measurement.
{"formula": "TlH2F3", "space_group": "C2/c", "property": "refractive index and optical absorption", "method": {"name": "r²SCAN by independent particles, moved to HSE06's gap, without excitons, local fields, phonons or spin–orbit coupling", "program": "dft", "known_error": "In our tests on 54 crystals with direct gaps over 1.2 eV, it missed the refractive index measured below the gap by 3% on average, while Abbe numbers were about a quarter too high, and absorption near the edge was often only half the measured."}, "notes": ["If p, d or f levels of Tl form a band edge, spin–orbit coupling mixes them, which can brighten a weak or forbidden transition, though not one that parity forbids, and can shrink the spread between polarisations.", "The onsets share the error of HSE06's gap. In our tests on ten halides of Tl or Pb, HSE06 without spin–orbit coupling missed the measured gap by 0.3 eV on average, either way.", "In our tests on five halides of Tl or Pb, HSE06's gap with the coupling was 0.4 to 1.0 eV narrower than the measured one.", "Coordinates of k are in the reciprocal axes of the conventional cell.", "The remaining notes are on the crystal's structure and ground state.", "Without spin–orbit coupling, the gap in r²SCAN of a halide of Tl or Pb is typically about 10% too narrow.", "With spin–orbit coupling a gap in r²SCAN is usually too narrow, so it needn't be nearer the real one than the gap without."], "caution": "Some of these results are doubtful; see the notes after them.", "structure": {"cell": {"a": 8.971, "b": 6.541, "c": 7.754, "beta": 137.04}, "sites": [["Tl", "4e", 0, 0.0861, 0.25], ["H", "8f", 0.0985, 0.3733, 0.7213], ["F", "4e", 0, 0.504, 0.25], ["F", "8f", 0.183, 0.272, 0.7194]], "relaxed_in": "r²SCAN", "starting_structure": "a calculated one from the Alexandria database"}, "values": {"refractive_index_at_long_wavelengths": 1.65, "electronic_permittivity": 2.72, "refractive_index_at_589_nm": 1.68, "refractive_index_at_589_nm_by_polarisation": {"perpendicular to the ab plane": 1.66, "along b": 1.68, "along a": 1.69}, "birefringence_at_long_wavelengths": 0.032, "birefringence_at_589_nm": 0.03, "abbe_number": 36, "onset_of_direct_absorption_at_1_per_μm_eV": 5.93, "onset_above_band_gap_eV": 0.08, "onset_of_direct_absorption_at_10_per_μm_eV": 6.2, "direct_absorption_at_589_nm_per_μm": 0, "efficiency_of_an_ideal_solar_cell_0.5_μm_thick_by_direct_absorption_percent": 0.0}, "ground_state": {"method": "r²SCAN", "program": "dft", "energy_above_hull_meV_per_atom": 2, "magnetic_order": "none"}, "notes_on_the_results": {"notes": ["Every transition is moved up by 0.69 eV, which makes the least direct gap 5.85 eV, as in HSE06. That is also its band gap, to within 0.02 eV.", "The transition across r²SCAN's least direct gap, at the zone-boundary point k = (1, 0, −1), is forbidden or nearly so: its Kane energy 2|p|²/m is under 0.01 eV. The first transition at that point whose mean Kane energy is 1 eV or more lies 0.07 eV higher.", "Some polarisation reaches 1 per μm at 5.91 eV, and at 6.16 eV all of them do, a spread of 0.25 eV. The first polarisation lies at 7° from c and the last nearly perpendicular to the bc plane, 87° apart.", "Up to 13 eV, the mean ε₂, smoothed by 0.1 eV, has peaks of 3.6 at 6.7 eV, 3.3 at 8.7 eV and 2.9 at 9.7 eV.", "Spin–orbit coupling, which is left out, narrows the least direct gap by 0.22 eV, and may move the onsets by as much.", "The remaining notes are on the crystal's structure and ground state.", "The crystal's relaxation moved far from the starting structure."]}, "run_times": {"this_property": ["HSE06 single point with band energies (12 atoms, 36 k-points, bands at 6 k-points): 10 s on 16 vCPUs (AMD EPYC).", "r²SCAN single point with independent-particle optics (12 atoms, 5×5×5 k-mesh, 71 bands, k·p interpolation between the k-points): 28 s on 4 vCPUs (AMD EPYC).", "r²SCAN single point with independent-particle optics (12 atoms, 5×5×5 k-mesh, 1 k-point for the optics, 23 empty bands): 11 s on 4 vCPUs (AMD EPYC).", "Together these used 5.3 vCPU-minutes."]}}